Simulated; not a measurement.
{"material": "Zn₀.₆₂₅Mg₀.₃₇₅S₀.₅Se₀.₅/GaAs on GaAs(110)", "family": "junctions between semiconductors of different families", "design": {"substrate": "GaAs", "face": "110", "first": "Zn0.625Mg0.375S0.5Se0.5", "second": "GaAs"}, "junction": "Zn₀.₆₂₅Mg₀.₃₇₅S₀.₅Se₀.₅/GaAs on GaAs(110)", "substrate": "GaAs", "face": "110", "method": "VASP. Each layer is strained to the substrate's lattice and relaxed in r²SCAN+rVV10. Its band edges are HSE06's, plus the shift that spin–orbit coupling gives the valence edge in r²SCAN. A superlattice of the two, relaxed in r²SCAN, lines them up. An alloy's conduction edge is the centre of its lowest unfolded valley. Its valence edge comes from the centre of its cell's three top levels, split again by the standard three-band formula, with its parents' calculated splitting under this strain and the cell's own strength of spin–orbit coupling.", "check_against_measurements": {"summary": "Against 14 measured junctions between families, the barrier for holes missed by 0.38 eV on average and by up to 0.75. Ten have germanium or its tin alloy as one side, six of them from one laboratory, and all ten steps came out too large in size. Only two join a III–V to a II–VI, and both came out about 0.2 eV too small. The other two, with silicon and copper chloride, came out 0.6 eV too small, and silicon-rich layers were left out of these rules after that was seen. Ten were measured on (001), where the offset depends on the interface's make-up, and all were calculated on (110). Barriers for electrons missed by 0.34 on average, their changes were no better than predicting none, and the gaps weren't scored.", "properties": {"barrier for holes": {"bar": "missed, with values 0.38 eV off on average against a bar of 0.34, though its error in a change is 0.17 where predicting no change has 0.49", "least_change_taken_as_resolved": "0.65 eV"}}, "failed": {"barrier for electrons": "an error in a change of 0.34 eV, against a bar of 0.17 and 0.33 for predicting no change"}}, "limits": "The atoms are at rest and the interfaces abrupt. Each layer is taken as coherent and uniform, whether or not it could be grown so. This method's gaps are mostly too small, by up to about 0.3 eV in cubic III–V compounds, 0.5 in cubic II–VI ones and 0.9 in ZnO, so it can close a narrow gap that is really open. Real interfaces between families mix and dope each other, which is left out. Against the centre of the top levels in cells of 256 atoms, in r²SCAN without spin–orbit coupling, an alloy's valence edge was mostly within 0.04 eV, but up to 0.12 too low in alloys of very unlike anions, whose highest, partly localised level lay up to 0.18 above it. The small cell also mixes the valleys, so the conduction edge can lie 0.3 eV above the cell's lowest level, and is then uncertain by about 0.1.", "definition": "A barrier is the step in energy that a carrier meets in passing from the first layer into the second, as the mean of the superlattice's two interfaces. For electrons it is the second layer's conduction edge less the first's, and for holes the first layer's valence edge less the second's.", "barriers_eV": {"HSE06": {"electrons": -0.139, "holes": -1.527}, "HSE06 with spin–orbit coupling": {"electrons": -0.139, "holes": -1.564}}, "alignment_as_calculated": "of type I, with both carriers in the second layer, though its smaller barrier is near enough to zero for the method's error to change the type", "first_layer": {"material": "Zn0.625Mg0.375S0.5Se0.5", "cell": "one special quasirandom structure of 32 atoms", "unstrained_a_by_Vegards_law_A": 5.615, "mean_strain_in_plane_percent": 0.64, "strain_along_growth_axis_percent": -0.56, "mean_tensile_stress_in_plane_GPa": 0.8, "mean_bond_lengths_A": {"Mg–S": 2.45, "Mg–Se": 2.541, "Zn–S": 2.356, "Zn–Se": 2.456}, "band_gap_eV": {"HSE06": 3.078, "HSE06 with spin–orbit coupling": 3.008}, "HSE06_valleys_above_conduction_edge_eV": {"Γ": [0.0], "X": [1.02, 1.01, 1.0], "Δ": [1.18, 1.17, 1.16], "L": [1.34, 1.34, 1.37, 1.4]}, "splitting_of_top_two_valence_bands_from_its_parents_under_this_strain_eV": 0.045, "small_cells_own_highest_level_above_the_valence_edge_eV": 0.039, "structure_before_relaxing": {"cell_A": [[7.992, 0.0, 0.0], [0.0, 11.302, 0.0], [0.0, 0.0, 7.91]], "symbols": ["Zn", "S", "Mg", "Se", "Mg", "S", "Mg", "Se", "Mg", "S", "Zn", "Se", "Zn", "Se", "Zn", "S", "Mg", "S", "Zn", "Se", "Zn", "Se", "Mg", "S", "Zn", "Se", "Zn", "S", "Zn", "Se", "Zn", "S"], "positions_A": [[0.0, 0.0, 0.989], [0.0, 1.413, 2.966], [1.998, 2.826, 2.966], [1.998, 4.238, 0.989], [0.0, 0.0, 4.944], [0.0, 1.413, 6.922], [1.998, 2.826, 6.922], [1.998, 4.238, 4.944], [0.0, 5.651, 0.989], [0.0, 7.064, 2.966], [1.998, 8.476, 2.966], [1.998, 9.889, 0.989], [0.0, 5.651, 4.944], [0.0, 7.064, 6.922], [1.998, 8.476, 6.922], [1.998, 9.889, 4.944], [3.996, 0.0, 0.989], [3.996, 1.413, 2.966], [5.994, 2.826, 2.966], [5.994, 4.238, 0.989], [3.996, 0.0, 4.944], [3.996, 1.413, 6.922], [5.994, 2.826, 6.922], [5.994, 4.238, 4.944], [3.996, 5.651, 0.989], [3.996, 7.064, 2.966], [5.994, 8.476, 2.966], [5.994, 9.889, 0.989], [3.996, 5.651, 4.944], [3.996, 7.064, 6.922], [5.994, 8.476, 6.922], [5.994, 9.889, 4.944]]}, "structure_after_relaxing": {"cell_A": [[7.992, 0.0, 0.0], [0.0, 11.302, 0.0], [0.0, 0.0, 7.896]], "symbols": ["Zn", "S", "Mg", "Se", "Mg", "S", "Mg", "Se", "Mg", "S", "Zn", "Se", "Zn", "Se", "Zn", "S", "Mg", "S", "Zn", "Se", "Zn", "Se", "Mg", "S", "Zn", "Se", "Zn", "S", "Zn", "Se", "Zn", "S"], "positions_A": [[-0.081, 0.001, 1.005], [-0.092, 1.371, 2.935], [1.998, 2.688, 2.982], [2.031, 4.279, 1.014], [-0.016, -0.074, 4.931], [-0.038, 1.317, 6.947], [1.93, 2.751, 6.907], [1.964, 4.331, 4.918], [-0.001, 5.789, 1.072], [-0.021, 7.192, 3.052], [1.945, 8.476, 3.038], [1.931, 9.869, 1.009], [-0.083, 5.707, 4.853], [-0.021, 7.16, 6.823], [2.014, 8.531, 6.826], [2.054, 9.885, 4.906], [4.106, -0.08, 1.07], [4.075, 1.364, 3.041], [5.977, 2.768, 3.029], [5.97, 4.234, 1.057], [4.02, -0.114, 4.865], [4.019, 1.315, 6.842], [6.048, 2.845, 6.824], [6.014, 4.289, 4.846], [4.013, 5.69, 0.996], [4.009, 7.128, 2.968], [6.04, 8.523, 2.98], [6.085, 9.822, 1.004], [4.066, 5.632, 4.908], [4.02, 7.103, 6.889], [5.981, 8.578, 6.889], [5.943, 9.856, 4.914]]}}, "second_layer": {"material": "GaAs", "cell": "four atoms", "unstrained_a_by_Vegards_law_A": 5.651, "mean_strain_in_plane_percent": 0.0, "strain_along_growth_axis_percent": -0.0, "mean_tensile_stress_in_plane_GPa": -0.0, "mean_bond_lengths_A": {"Ga–As": 2.447}, "band_gap_eV": {"HSE06": 1.412, "HSE06 with spin–orbit coupling": 1.304}, "HSE06_valleys_above_conduction_edge_eV": {"Γ": [-0.0], "L": [0.35, 0.35, 0.35, 0.35], "Δ": [0.62, 0.62, 0.62], "X": [0.65, 0.65, 0.65]}, "r2SCAN_splitting_of_top_two_valence_bands_eV": 0.0, "structure_before_relaxing": {"cell_A": [[3.996, 0.0, 0.0], [0.0, 5.651, 0.0], [0.0, 0.0, 3.996]], "symbols": ["Ga", "As", "Ga", "As"], "positions_A": [[0.0, 0.0, 0.999], [0.0, 1.413, 2.997], [1.998, 2.826, 2.997], [1.998, 4.238, 0.999]]}, "structure_after_relaxing": {"cell_A": [[3.996, 0.0, 0.0], [0.0, 5.651, 0.0], [0.0, 0.0, 3.996]], "symbols": ["Ga", "As", "Ga", "As"], "positions_A": [[0.0, 0.0, 0.999], [0.0, 1.413, 2.997], [1.998, 2.826, 2.997], [1.998, 4.238, 0.999]]}}, "superlattice_before_relaxing": {"cell_A": [[7.992, 0.0, 0.0], [0.0, 11.302, 0.0], [0.0, 0.0, 31.776]], "symbols": ["Zn", "S", "Mg", "Se", "Mg", "S", "Mg", "Se", "Mg", "S", "Zn", "Se", "Zn", "Se", "Zn", "S", "Mg", "S", "Zn", "Se", "Zn", "Se", "Mg", "S", "Zn", "Se", "Zn", "S", "Zn", "Se", "Zn", "S", "Zn", "S", "Mg", "Se", "Mg", "S", "Mg", "Se", "Mg", "S", "Zn", "Se", "Zn", "Se", "Zn", "S", "Mg", "S", "Zn", "Se", "Zn", "Se", "Mg", "S", "Zn", "Se", "Zn", "S", "Zn", "Se", "Zn", "S", "Ga", "As", "Ga", "As", "Ga", "As", "Ga", "As", "Ga", "As", "Ga", "As", "Ga", "As", "Ga", "As", "Ga", "As", "Ga", "As", "Ga", "As", "Ga", "As", "Ga", "As", "Ga", "As", "Ga", "As", "Ga", "As", "Ga", "As", "Ga", "As", "Ga", "As", "Ga", "As", "Ga", "As", "Ga", "As", "Ga", "As", "Ga", "As", "Ga", "As", "Ga", "As", "Ga", "As", "Ga", "As", "Ga", "As", "Ga", "As", "Ga", "As", "Ga", "As"], "positions_A": [[7.911, 0.001, 1.005], [7.9, 1.371, 2.935], [1.998, 2.688, 2.982], [2.031, 4.279, 1.014], [7.976, 11.228, 4.931], [7.954, 1.317, 6.947], [1.93, 2.751, 6.907], [1.964, 4.331, 4.918], [7.991, 5.789, 1.072], [7.971, 7.192, 3.052], [1.945, 8.476, 3.038], [1.931, 9.869, 1.009], [7.909, 5.707, 4.853], [7.97, 7.16, 6.823], [2.014, 8.531, 6.826], [2.054, 9.885, 4.906], [4.106, 11.222, 1.07], [4.075, 1.364, 3.041], [5.977, 2.768, 3.029], [5.97, 4.234, 1.057], [4.02, 11.188, 4.865], [4.019, 1.315, 6.842], [6.048, 2.845, 6.824], [6.014, 4.289, 4.846], [4.013, 5.69, 0.996], [4.009, 7.128, 2.968], [6.04, 8.523, 2.98], [6.085, 9.822, 1.004], [4.066, 5.632, 4.908], [4.02, 7.103, 6.889], [5.981, 8.578, 6.889], [5.943, 9.856, 4.914], [7.911, 0.001, 8.902], [7.9, 1.371, 10.832], [1.998, 2.688, 10.878], [2.031, 4.279, 8.911], [7.976, 11.228, 12.827], [7.954, 1.317, 14.844], [1.93, 2.751, 14.804], [1.964, 4.331, 12.815], [7.991, 5.789, 8.969], [7.971, 7.192, 10.948], [1.945, 8.476, 10.935], [1.931, 9.869, 8.905], [7.909, 5.707, 12.75], [7.97, 7.16, 14.719], [2.014, 8.531, 14.723], [2.054, 9.885, 12.803], [4.106, 11.222, 8.966], [4.075, 1.364, 10.937], [5.977, 2.768, 10.925], [5.97, 4.234, 8.953], [4.02, 11.188, 12.761], [4.019, 1.315, 14.739], [6.048, 2.845, 14.721], [6.014, 4.289, 12.743], [4.013, 5.69, 8.892], [4.009, 7.128, 10.865], [6.04, 8.523, 10.877], [6.085, 9.822, 8.9], [4.066, 5.632, 12.805], [4.02, 7.103, 14.786], [5.981, 8.578, 14.785], [5.943, 9.856, 12.81], [0.0, 0.0, 16.792], [0.0, 1.413, 18.79], [1.998, 2.826, 18.79], [1.998, 4.238, 16.792], [0.0, 0.0, 20.788], [0.0, 1.413, 22.786], [1.998, 2.826, 22.786], [1.998, 4.238, 20.788], [0.0, 0.0, 24.783], [0.0, 1.413, 26.781], [1.998, 2.826, 26.781], [1.998, 4.238, 24.783], [0.0, 0.0, 28.779], [0.0, 1.413, 30.777], [1.998, 2.826, 30.777], [1.998, 4.238, 28.779], [0.0, 5.651, 16.792], [0.0, 7.064, 18.79], [1.998, 8.476, 18.79], [1.998, 9.889, 16.792], [0.0, 5.651, 20.788], [0.0, 7.064, 22.786], [1.998, 8.476, 22.786], [1.998, 9.889, 20.788], [0.0, 5.651, 24.783], [0.0, 7.064, 26.781], [1.998, 8.476, 26.781], [1.998, 9.889, 24.783], [0.0, 5.651, 28.779], [0.0, 7.064, 30.777], [1.998, 8.476, 30.777], [1.998, 9.889, 28.779], [3.996, 0.0, 16.792], [3.996, 1.413, 18.79], [5.994, 2.826, 18.79], [5.994, 4.238, 16.792], [3.996, 0.0, 20.788], [3.996, 1.413, 22.786], [5.994, 2.826, 22.786], [5.994, 4.238, 20.788], [3.996, 0.0, 24.783], [3.996, 1.413, 26.781], [5.994, 2.826, 26.781], [5.994, 4.238, 24.783], [3.996, 0.0, 28.779], [3.996, 1.413, 30.777], [5.994, 2.826, 30.777], [5.994, 4.238, 28.779], [3.996, 5.651, 16.792], [3.996, 7.064, 18.79], [5.994, 8.476, 18.79], [5.994, 9.889, 16.792], [3.996, 5.651, 20.788], [3.996, 7.064, 22.786], [5.994, 8.476, 22.786], [5.994, 9.889, 20.788], [3.996, 5.651, 24.783], [3.996, 7.064, 26.781], [5.994, 8.476, 26.781], [5.994, 9.889, 24.783], [3.996, 5.651, 28.779], [3.996, 7.064, 30.777], [5.994, 8.476, 30.777], [5.994, 9.889, 28.779]]}, "superlattice_after_relaxing": {"cell_A": [[7.992, 0.0, 0.0], [0.0, 11.302, 0.0], [0.0, 0.0, 31.776]], "symbols": ["Zn", "S", "Mg", "Se", "Mg", "S", "Mg", "Se", "Mg", "S", "Zn", "Se", "Zn", "Se", "Zn", "S", "Mg", "S", "Zn", "Se", "Zn", "Se", "Mg", "S", "Zn", "Se", "Zn", "S", "Zn", "Se", "Zn", "S", "Zn", "S", "Mg", "Se", "Mg", "S", "Mg", "Se", "Mg", "S", "Zn", "Se", "Zn", "Se", "Zn", "S", "Mg", "S", "Zn", "Se", "Zn", "Se", "Mg", "S", "Zn", "Se", "Zn", "S", "Zn", "Se", "Zn", "S", "Ga", "As", "Ga", "As", "Ga", "As", "Ga", "As", "Ga", "As", "Ga", "As", "Ga", "As", "Ga", "As", "Ga", "As", "Ga", "As", "Ga", "As", "Ga", "As", "Ga", "As", "Ga", "As", "Ga", "As", "Ga", "As", "Ga", "As", "Ga", "As", "Ga", "As", "Ga", "As", "Ga", "As", "Ga", "As", "Ga", "As", "Ga", "As", "Ga", "As", "Ga", "As", "Ga", "As", "Ga", "As", "Ga", "As", "Ga", "As", "Ga", "As", "Ga", "As"], "positions_A": [[7.907, -0.005, 0.99], [7.902, 1.285, 2.982], [2.0, 2.575, 2.948], [2.051, 4.165, 0.961], [7.973, 11.129, 4.945], [7.961, 1.227, 6.947], [1.93, 2.668, 6.878], [1.969, 4.232, 4.875], [7.985, 5.663, 1.085], [7.972, 7.083, 3.058], [1.953, 8.364, 3.05], [1.93, 9.825, 1.055], [7.913, 5.611, 4.867], [7.972, 7.057, 6.844], [2.016, 8.431, 6.835], [2.048, 9.782, 4.913], [4.096, 11.208, 1.064], [4.071, 1.27, 3.077], [5.975, 2.66, 3.033], [5.946, 4.116, 1.04], [4.016, 11.084, 4.885], [4.011, 1.225, 6.853], [6.048, 2.734, 6.814], [6.019, 4.19, 4.843], [4.016, 5.65, 0.927], [4.015, 7.015, 2.971], [6.038, 8.421, 2.98], [6.079, 9.774, 1.024], [4.073, 5.535, 4.911], [4.02, 7.002, 6.894], [5.981, 8.479, 6.892], [5.945, 9.756, 4.915], [7.91, -0.091, 8.897], [7.905, 1.28, 10.826], [1.998, 2.593, 10.859], [2.028, 4.178, 8.892], [7.976, 11.124, 12.8], [7.977, 1.26, 14.798], [1.934, 2.726, 14.822], [1.97, 4.234, 12.79], [7.987, 5.681, 8.986], [7.971, 7.088, 10.968], [1.947, 8.373, 10.929], [1.929, 9.775, 8.907], [7.915, 5.608, 12.784], [7.98, 7.05, 14.781], [2.016, 8.496, 14.776], [2.046, 9.781, 12.791], [4.086, 11.148, 8.979], [4.072, 1.274, 10.959], [5.982, 2.674, 10.913], [5.971, 4.128, 8.936], [4.017, 11.07, 12.768], [4.01, 1.25, 14.738], [6.058, 2.785, 14.722], [6.02, 4.19, 12.724], [4.015, 5.586, 8.891], [4.013, 7.025, 10.864], [6.041, 8.426, 10.854], [6.07, 9.743, 8.89], [4.072, 5.526, 12.804], [4.008, 7.016, 14.774], [5.977, 8.513, 14.79], [5.95, 9.753, 12.778], [-0.002, 0.019, 16.838], [0.002, 1.525, 18.768], [1.996, 2.954, 18.803], [1.994, 4.328, 16.807], [-0.001, 0.107, 20.774], [-0.001, 1.513, 22.781], [1.997, 2.924, 22.802], [1.998, 4.337, 20.812], [-0.001, 0.099, 24.783], [0.001, 1.514, 26.782], [1.997, 2.932, 26.781], [1.996, 4.344, 24.788], [-0.0, 0.103, 28.783], [-0.01, 1.444, 30.817], [2.001, 2.822, 30.669], [1.993, 4.352, 28.775], [-0.003, 5.7, 16.893], [-0.0, 7.188, 18.81], [1.995, 8.594, 18.788], [1.992, 9.923, 16.743], [-0.001, 5.747, 20.789], [-0.001, 7.168, 22.78], [1.998, 8.579, 22.785], [1.999, 10.0, 20.788], [-0.001, 5.755, 24.774], [-0.0, 7.166, 26.767], [1.998, 8.576, 26.786], [1.998, 9.99, 24.786], [-0.002, 5.774, 28.772], [-0.003, 7.139, 30.78], [1.989, 8.507, 30.707], [2.006, 10.003, 28.778], [3.996, -0.011, 16.872], [3.993, 1.526, 18.774], [5.995, 2.946, 18.779], [5.999, 4.32, 16.773], [3.996, 0.11, 20.776], [3.996, 1.514, 22.779], [5.994, 2.925, 22.794], [5.993, 4.333, 20.795], [3.996, 0.099, 24.774], [3.995, 1.52, 26.761], [5.994, 2.928, 26.786], [5.995, 4.341, 24.788], [3.996, 0.123, 28.761], [3.996, 1.45, 30.785], [5.983, 2.828, 30.683], [5.998, 4.354, 28.783], [4.0, 5.689, 16.885], [3.996, 7.189, 18.8], [5.997, 8.591, 18.796], [5.998, 9.927, 16.757], [3.996, 5.751, 20.787], [3.996, 7.167, 22.784], [5.993, 8.581, 22.793], [5.992, 9.999, 20.794], [3.996, 5.751, 24.781], [3.995, 7.162, 26.779], [5.993, 8.574, 26.797], [5.993, 9.989, 24.796], [3.998, 5.769, 28.788], [4.008, 7.143, 30.809], [6.013, 8.529, 30.738], [5.986, 10.006, 28.792]]}, "run_times": ["r²SCAN+rVV10 relaxation of a strained layer in VASP, 2 runs (4 to 32 atoms): 31 to 3,826 s each on 16 vCPUs (AMD EPYC).", "r²SCAN and HSE06 levels of a strained layer in VASP, 2 runs (4 to 32 atoms): 118 to 1,194 s each on 16 vCPUs (AMD EPYC).", "r²SCAN levels of a strained layer, without and with spin–orbit coupling, in VASP, 2 runs (4 to 32 atoms): 30 to 725 s each on 16 vCPUs (AMD EPYC).", "r²SCAN relaxation of the superlattice in VASP (128 atoms): 2,617 s on 60 vCPUs (AMD EPYC)."]}